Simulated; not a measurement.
{"film": "amorphous In–Ga–Zn oxide (In:Ga:Zn = 4:2:3)", "defect": "one added F", "series": "Added F atoms in amorphous In–Ga–Zn oxide (In:Ga:Zn = 4:2:3), from site to site", "method": "Plane-wave PAW DFT in our DFT code, at the one k-point (¼, ¼, ¼) and at the film's own fixed lattice. r²SCAN found the structures, with the middle of a smooth cutoff at 330 eV in the searches and then at 540 eV. HSE06, DD-PBE0 and HISS are single points at those structures, at 510 eV. DD-PBE0 has 1/ε∞ = 0.267 of exact exchange, by the film's calculated ε∞, and HISS is a double range-separated hybrid. An even number of electrons was relaxed without spin, and then tested for a lower magnetic state in r²SCAN, but not in the hybrids. \"HSE06, relaxed\" is no single point, but has each structure converged again in HSE06. At each charge DFT relaxed starting structures about the site. Where a first round of those gave a form of the wanted sort, with an even number of electrons, a learned potential proposed more. The lowest form of that sort was taken, which needn't be the lowest in the cell. Where hops were searched, it then settled, step by step, into any lower minimum that it reaches with its charge kept, either over less than 0.2 eV or, if that minimum is no hop away, by a way no higher than its lowest hop. The film wasn't annealed about it. Only the ion F⁻ was searched, between the film's atoms or in the place of an O that it pushes out. The first starts lay within about 3.5 Å of the chosen O, and were followed wherever they relaxed to. A formation energy has the Fermi level at the same method's conduction edge, counts F from ½F₂ at rest, and has Kumagai and Oba's correction for a charge's images. The edges are from a 2×2×2 mesh through Γ. Electrons that spread over more than a quarter of the atoms are the band's, and give no value. Atoms' charges and spins, lengths and harmonic wavenumbers are r²SCAN's, the last with all but the defect's own atoms held. A free energy adds the ideal gases, those atoms' modes and an O₂'s spin states, less the chosen O's three modes for each O of the film that those atoms include or replace, and no other change in the film's vibrations or edges. To see whether the glass itself had relaxed, each of r²SCAN's forms was undone and relaxed, which can miss a gain. A form one hop away wasn't, and may include one. It's the end of a hop that was recorded, and others may end lower. In, Ga and Zn count as bonded to O, F or N within 2.65, 2.35 and 2.5 Å, and to Cl within 0.35 more. Two anions are bonded within 2.1 Å, or 2.3 with Cl. A metal's count of O leaves out an added O₂. Its bond to O is broken or made if it passes that length by 0.15 Å on both sides. Coordinates are in Å from the middle of the defect's anions, or from the O that has most of a lone hole, as are a form's distances to the chosen site and to other forms. The film's change leaves out any atom that is added or taken out, with its bonds.", "film's_making": "The film is modelled by 6 cubic, periodic and stoichiometric cells of 168 atoms, with no surface and no hydrogen of their own. A learned potential cooled each from a melt, at 10 K/ps from 1,900 to 700 K, at no pressure. 2 more of this film's cells were dropped for beginning to crystallise. r²SCAN relaxed the cells to zero pressure, though a cube keeps a shear stress of about 1 GPa, and aged them: it put a vacancy (neutral, and +2) or a proton at each O, or a hydride beside each metal atom, relaxed, undid that and relaxed again, and kept any form that was over 0.04 eV lower with no O–O or metal–metal bond. A wider search can still find lower ones. A sputtered or ALD film isn't made so, and its structure may differ.", "known_errors": "At 30 sites of ten such defects in three compositions, r²SCAN's search was repeated with up to twice the starts and other random shakes. Of their 55 forms, 51 kept their energy within 0.05 eV. The other four differed by 0.3 to 0.5 eV (20 to 35% of r²SCAN's mean gap), two each way, so a search can miss a lower form. In cells four times as large, relaxed again in r²SCAN at the lower cutoff and with no new search, 55 formation energies moved by 0.13 eV, and 39 levels by 0.12 (root mean squares; both about 9% of that gap). Those of charged added O, of two holes and of two trapped electrons moved by up to 0.5. At the same structures, 16 r²SCAN levels differed in VASP by 0.04 eV, and 47 formation energies by 0.08 (root mean squares; 3 and 6% of that gap).", "lab_check": "No energy or level of this defect in an amorphous film was compared with a measurement, so those and their trends with composition are unchecked. In crystals, the enthalpies of making ZnF₂ and GaF₃ from their metals' oxides and F₂, with O₂ given off, were compared with measured ones, at 298 K and with r²SCAN's harmonic modes. HSE06's were 2.5% off (0.05 eV for each F; a root mean square), within our bar of 0.2 eV, r²SCAN's and DD-PBE0's 3%, and HISS's 6%. HSE06's gap of amorphous InGaZnO₄ is 21% under measured ones, and DD-PBE0's and HISS's are 8 to 9% over.", "cell": {"atoms": "In32 Ga16 Zn24 O96", "side_Å": 12.93, "film's_density_g/cm³": 6.04}, "site": "cell 2, site 113, an O that was chosen at random, apart from its cell's others", "cell's_gap_eV": {"r²SCAN": 1.25, "HSE06": 2.36, "DD-PBE0": 3.23, "HISS": 3.31, "HSE06, relaxed": 2.39}, "calculated_static_permittivity_in_the_correction": 13.1, "charges": [{"charge": "−1", "starting_structures": "45", "it_is": "a fluoride ion", "its_anions": [{"atom": "F", "its_metals_(and_how_many_O_each_has)": "In at 2.25 Å (5 O), In at 2.31 Å (5 O), In at 2.46 Å (5 O)", "Bader_charge_e": -0.81}], "from_the_chosen_site_Å": 6.59, "film's_change": {"furthest_move": "O by 0.67 Å", "move_over_0.5_Å": "1 O", "bonds_made": "1 Ga–O"}, "atoms_within_3.5_Å_xyz": "F 0.00 0.00 0.00; In -0.05 -2.25 0.17; In 0.96 1.82 -1.05; In -1.54 -0.39 -1.88; O 1.61 1.75 1.05; O -2.16 -1.46 -0.08; O 2.20 -1.47 0.39; Ga 2.32 0.08 1.45; O 0.02 0.87 -2.60; O -0.17 -1.99 -1.94; O -0.84 2.73 -0.02; Zn -0.14 2.50 1.70; O 2.95 1.03 -1.31; O -0.12 -2.51 2.28; O -2.42 0.12 2.41; O 1.59 -0.40 3.07", "its_own_atoms'_wavenumbers_cm⁻¹": [338, 223, 216], "formation_energy_eV": {"r²SCAN": -3.22, "HSE06": -3.15, "DD-PBE0": -3.54, "HISS": -3.75, "HSE06, relaxed": -3.17}, "of_which_the_images'_correction_in_r²SCAN_eV": 0.1, "to_add_for_a_free_energy_eV": {"against": "1 bar of F₂", "100 °C": 0.32, "250 °C": 0.44}}], "note_on_the_runs": "A run of rough relaxations has up to four, with the time of all and the steps of the longest.", "run_times": ["rough r²SCAN relaxations of a search, in our DFT code, 13 runs (168 to 169 atoms): 96 to 1,539 s each on 4 vCPUs (AMD EPYC, Intel Xeon).", "relaxations with a learned potential, and not DFT (169 atoms): 9 s on one shared H100.", "r²SCAN relaxation and single point, in our DFT code, 2 runs (168 to 169 atoms): 190 to 431 s each on 8 vCPUs (AMD EPYC, Intel Xeon).", "single points in HSE06, DD-PBE0, HISS, with the search for lower states, in our DFT code (169 atoms): 42 s on one H100.", "HSE06 relaxation and single point, in our DFT code (169 atoms): 32 s on one H100.", "r²SCAN force constants by finite differences, in our DFT code, 2 runs (168 to 169 atoms): 164 to 450 s each on 8 vCPUs (AMD EPYC, Intel Xeon).", "the molecule F₂ in each method, with its modes, in our DFT code (2 atoms): 270 s on 8 vCPUs (AMD EPYC).", "rough r²SCAN relaxations of a search, in our DFT code (168 atoms): 41 s on 8 vCPUs (AMD EPYC).", "single points in HSE06, DD-PBE0, HISS, with the search for lower states, in our DFT code (168 atoms): 38 s on one H200.", "HSE06 relaxation and single point, in our DFT code (168 atoms): 31 s on one H200.", "single points in r²SCAN, HSE06, DD-PBE0, HISS, with the search for lower states, in our DFT code (168 atoms): 125 s on one H200.", "single points in HSE06, with the search for lower states, in our DFT code (168 atoms): 36 s on one H200."]}